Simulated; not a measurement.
{"formula": "Cu2MgSiS4", "space_group": "Pmn2_1", "property": "a calculation that gave no result", "of": {"calculation": "a search for hops corrected by DFT", "settings": {"ion": "Cu", "by": "interstitial", "directions": 3}}, "method": {"name": "a search for hops corrected by DFT, for the crystal as relaxed in r²SCAN", "program": "UPET 0.3.1, and the DFT code"}, "notes": ["The remaining notes are on the crystal's structure and ground state.", "r²SCAN puts Cu's and Ag's filled d levels too high, so such a compound's gap is typically 0.6 to 1.1 eV too narrow, and can close."], "structure": {"cell": {"a": 7.543, "b": 6.406, "c": 6.17}, "sites": [["Cu", "4b", 0.2479, 0.1766, 0], ["Mg", "2a", 0, 0.3439, 0.4897], ["Si", "2a", 0, 0.678, 0.9919], ["S", "2a", 0, 0.3587, 0.889], ["S", "2a", 0, 0.6953, 0.3389], ["S", "4b", 0.2284, 0.8379, 0.8691]], "relaxed_in": "r²SCAN", "starting_structure": "a measured one from the Crystallography Open Database"}, "ground_state": {"method": "r²SCAN", "program": "dft", "energy_above_hull_meV_per_atom": 2, "magnetic_order": "none"}, "notes_on_the_results": {"notes": ["No barrier is given for interstitial Cu in all three directions, since one candidate hop's saddle wasn't reached or wasn't sought, and the learned potential's rough energy halfway along it leaves open that this hop gives a lower path. The search ran in the learned potential PET-MAD, in a supercell of 64 atoms that repeats every 11.7 Å, with the crystal's lattice held. The interstitial is made by adding Cu⁺, against a uniform background charge. As the potential relaxes it, without DFT, the interstitial can rest in several forms. Form A is at (0.24, 0.50, 0.30), with 3 S at 2.25 to 2.30 Å and 2 Si at 2.64 to 2.91 Å. Form B, which is 0.02 eV higher, is at (0.27, 0.08, 0.70), with 3 S at 2.17 to 2.45 Å and 1 Si at 2.74 Å. Form C, which is 0.04 eV higher, is a pair of Cu atoms 2.41 Å apart that share one Cu site. Form D, which is 0.09 eV higher, is a pair of Cu atoms 2.36 Å apart that share one Cu site. In r²SCAN, with the potential's correction for the cell's size, form A is the lowest, and form C is 0.04 eV higher, form B is 0.06 eV higher and form D is 0.11 eV higher. Energies are counted from the interstitial's lowest form, and the potential's values, with the same correction for the cell's size, are in brackets. Those values, all of the potential's other figures below and the lengths of the hops come from structures that the potential relaxed and DFT didn't. The interstitial's hops calculated in r²SCAN are one from form C to form B, in which the interstitial only turns in place, 2 atoms moving by 1.11 and 0.76 Å, with its saddle at 0.11 eV (0.14); one from form A to form C, in which 2 atoms move, but not in step, by 2.20 and 1.11 Å, at 0.12 eV (0.13); one from form C to form D, in which 3 atoms move together, by 2.10, 1.66 and 0.93 Å, at 0.15 eV (0.15); one from form A to form B, in which 2 atoms move together, by 2.77 and 2.08 Å, at 0.22 eV (0.27); one from form C to form C, in which 3 atoms move together, by 3.04, 1.11 and 1.11 Å, at 0.25 eV (0.26); one from form C to form D, in which 3 atoms move, but not in step, by 3.34, 1.11 and 0.93 Å, at 0.27 eV (0.26). The potential's own energies, on structures that it relaxed and DFT didn't, give 0.27 eV. Taken as they stand, DFT's give a path in all three directions at 0.25 eV, which includes −0.01 eV for the cell's size, from structures that the potential relaxed and DFT didn't. That figure fails a check, so it may be far off, and doesn't count as a value. The path also needs 1 other kind of hop, with a lower saddle, which only the potential calculated. In the supercell the potential has 0.17 eV for the saddle that limits its own easiest path, and on the same structures, with no atom moved, a second potential, PET-OMat, has 0.20 eV."]}, "run_times": {"this_calculation": ["The learned potential PET-MAD, relaxations and nudged elastic bands for an interstitial's hops, then single points of the smaller cell in PET-OMat (65 atoms, at least 31 paths, minima and saddles relaxed again with 257 atoms): 45 min on 16 vCPUs (AMD EPYC).", "The learned potential PET-MAD, finite-difference Hessian to precondition DFT's steps, 10 runs (65 atoms): 42 to 56 s each on 4 vCPUs, summing to 8.6 min.", "r²SCAN single point, 20 runs (65 atoms, 1 k-point, charged cell): 19 to 55 s each on 4 vCPUs (AMD EPYC), summing to 10 min.", "Together these used 13 vCPU-hours."]}}